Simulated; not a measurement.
{"formula": "C8H6F3IO6S", "space_group": "P-1", "property": "electric field gradients and quadrupole couplings", "method": {"name": "r²SCAN+rVV10", "program": "dft", "known_error": "In our tests on 74 crystals, 83 quadrupole couplings of various elements lay typically 10% from the measured ones, and within 25% four times in five, though small ones can be far off."}, "notes": ["The gradients are for atoms at rest. Vzz is the tensor's principal value of largest size. A coupling is the size of eQVzz/h, for the isotope's tabulated quadrupole moment Q (Stone, IAEA, INDC(NDS)-0833, 2021). A site's number counts its element's sites in the structure's order.", "Spin–orbit coupling is left out, which can move the gradients at and beside I. In our tests it moved some heavy elements' by next to nothing, and Bi's in Bi₂Se₃ by over half.", "Our tests had no ²H. Where water or a CH₃, NH₃ or NH₄ group turns, a measured coupling is an average, and can be far smaller.", "The remaining notes are on the crystal's structure and ground state.", "In a crystal of molecules, the gap in r²SCAN+rVV10 was typically 35 to 45% narrower than by G₀W₀ in our tests."], "caution": "Some of these results are doubtful; see the notes after them.", "values": {"sites": {"C1": {"Vzz_1e21_V_per_m2": 3.6, "asymmetry": 0.16}, "C2": {"Vzz_1e21_V_per_m2": 3.23, "asymmetry": 0.07}, "C3": {"Vzz_1e21_V_per_m2": 2.69, "asymmetry": 0.35}, "C4": {"Vzz_1e21_V_per_m2": 3.55, "asymmetry": 0.27}, "C5": {"Vzz_1e21_V_per_m2": -3.1, "asymmetry": 0.34}, "C6": {"Vzz_1e21_V_per_m2": -3.66, "asymmetry": 0.02}, "C7": {"Vzz_1e21_V_per_m2": 1.57, "asymmetry": 0.7}, "C8": {"Vzz_1e21_V_per_m2": 3.59, "asymmetry": 0.76}, "H1": {"Vzz_1e21_V_per_m2": 2.84, "asymmetry": 0.06, "isotope": "2H", "quadrupole_coupling_size_MHz": 0.196, "highest_NQR_line_MHz": 0.15}, "H2": {"Vzz_1e21_V_per_m2": 2.88, "asymmetry": 0.05, "isotope": "2H", "quadrupole_coupling_size_MHz": 0.199, "highest_NQR_line_MHz": 0.152}, "H3": {"Vzz_1e21_V_per_m2": 2.85, "asymmetry": 0.06, "isotope": "2H", "quadrupole_coupling_size_MHz": 0.197, "highest_NQR_line_MHz": 0.15}, "H4": {"Vzz_1e21_V_per_m2": 2.31, "asymmetry": 0.13, "isotope": "2H", "quadrupole_coupling_size_MHz": 0.16, "highest_NQR_line_MHz": 0.125}, "H5": {"Vzz_1e21_V_per_m2": 2.82, "asymmetry": 0.06, "isotope": "2H", "quadrupole_coupling_size_MHz": 0.195, "highest_NQR_line_MHz": 0.149}, "H6": {"Vzz_1e21_V_per_m2": 3.26, "asymmetry": 0.15, "isotope": "2H", "quadrupole_coupling_size_MHz": 0.225, "highest_NQR_line_MHz": 0.178}, "O1": {"Vzz_1e21_V_per_m2": 12.3, "asymmetry": 0.27, "isotope": "17O", "quadrupole_coupling_size_MHz": 7.63, "highest_NQR_line_MHz": 2.26}, "O2": {"Vzz_1e21_V_per_m2": 12.3, "asymmetry": 0.34, "isotope": "17O", "quadrupole_coupling_size_MHz": 7.64, "highest_NQR_line_MHz": 2.24}, "O3": {"Vzz_1e21_V_per_m2": 8.7, "asymmetry": 0.9, "isotope": "17O", "quadrupole_coupling_size_MHz": 5.38, "highest_NQR_line_MHz": 1.45}, "O4": {"Vzz_1e21_V_per_m2": -14.8, "asymmetry": 0.92, "isotope": "17O", "quadrupole_coupling_size_MHz": 9.19, "highest_NQR_line_MHz": 2.46}, "O5": {"Vzz_1e21_V_per_m2": 12.7, "asymmetry": 0.13, "isotope": "17O", "quadrupole_coupling_size_MHz": 7.84, "highest_NQR_line_MHz": 2.34}, "O6": {"Vzz_1e21_V_per_m2": 11.6, "asymmetry": 0.24, "isotope": "17O", "quadrupole_coupling_size_MHz": 7.19, "highest_NQR_line_MHz": 2.13}, "S": {"Vzz_1e21_V_per_m2": -1.35, "asymmetry": 0.99, "isotope": "33S", "quadrupole_coupling_size_MHz": 2.26, "highest_NQR_line_MHz": 1.3}, "I": {"Vzz_1e21_V_per_m2": -139, "asymmetry": 0.7, "Vzz_axis": "at 88° to its shortest bond (to O)", "isotope": "127I", "quadrupole_coupling_size_MHz": 2315, "highest_NQR_line_MHz": 644}, "F1": {"Vzz_1e21_V_per_m2": 27.3, "asymmetry": 0.01}, "F2": {"Vzz_1e21_V_per_m2": 27.6, "asymmetry": 0.01}, "F3": {"Vzz_1e21_V_per_m2": 27.5, "asymmetry": 0.02}}}, "structure": {"cell": {"a": 5.174, "b": 9.711, "c": 11.957, "alpha": 99.66, "beta": 93.81, "gamma": 89.61}, "sites": [["C", "2i", 0.0011, 0.3569, 0.2354], ["C", "2i", 0.0718, 0.7343, 0.8643], ["C", "2i", 0.1266, 0.6431, 0.6655], ["C", "2i", 0.2746, 0.8275, 0.8667], ["C", "2i", 0.3249, 0.7383, 0.6694], ["C", "2i", 0.3847, 0.3656, 0.8703], ["C", "2i", 0.4024, 0.8303, 0.768], ["C", "2i", 0.3826, 0.0753, 0.2376], ["H", "2i", 0.0289, 0.2675, 0.0595], ["H", "2i", 0.0719, 0.5711, 0.5885], ["H", "2i", 0.1571, 0.4309, 0.2363], ["H", "2i", 0.1474, 0.9372, 0.1543], ["H", "2i", 0.3349, 0.899, 0.9434], ["H", "2i", 0.2119, 0.6435, 0.3768], ["O", "2i", 0.0298, 0.6886, 0.2667], ["O", "2i", 0.1114, 0.1423, 0.8546], ["O", "2i", 0.2783, 0.0774, 0.3293], ["O", "2i", 0.3261, 0.604, 0.4327], ["O", "2i", 0.3051, 0.9944, 0.1445], ["O", "2i", 0.3552, 0.1684, 0.691], ["S", "2i", 0.1838, 0.2327, 0.7754], ["I", "2i", 0.4787, 0.2397, 0.4748], ["F", "2i", 0.2436, 0.432, 0.9526], ["F", "2i", 0.4145, 0.6943, 0.0817], ["F", "2i", 0.4729, 0.4597, 0.8125]], "relaxed_in": "r²SCAN+rVV10", "starting_structure": "a measured one from the Crystallography Open Database"}, "ground_state": {"method": "r²SCAN+rVV10", "program": "dft", "energy_above_hull_meV_per_atom": 298, "magnetic_order": "none"}, "notes_on_the_results": {"notes": ["By Löwdin's projections, I's p orbital along the axis of Vzz holds 1.93 electrons, and the two across it 0.99 each on average. These counts move charge from anions to cations, so they compare only between sites with like neighbours, and to about 0.03 electron. In our tests such counts followed large changes of a gradient, but not always those of about 10%.", "Where the asymmetry is near 1, Vzz's sign and axis say little.", "The remaining notes are on the crystal's structure and ground state.", "Its volume ends 6% smaller than in the measured structure from which it began. The calculation leaves out thermal and zero-point expansion."]}, "run_times": {"this_property": ["r²SCAN+rVV10 single point with electric field gradients (50 atoms, 72 k-points): 25 s on 16 vCPUs (AMD EPYC).", "r²SCAN+rVV10 single point (50 atoms, 72 k-points): 65 s on 16 vCPUs (Intel Xeon).", "Together these used 24 vCPU-minutes."]}}